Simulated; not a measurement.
{"formula": "Ba6IrF", "space_group": "R-3", "property": "electric field gradients and quadrupole couplings", "method": {"name": "r²SCAN", "program": "dft", "known_error": "These runs use the DFT code's usual PAW data, as the ground state did."}, "notes": ["The gradients are for atoms at rest. Vzz is the tensor's principal value of largest size. A coupling is the size of eQVzz/h, for the isotope's tabulated quadrupole moment Q (Stone, IAEA, INDC(NDS)-0833, 2021).", "Spin–orbit coupling is left out, which can move the gradients at and beside Ir. In our tests it moved some heavy elements' by next to nothing, and Bi's in Bi₂Se₃ by over half.", "The gradients are those of the magnetic state, whose order, uneven filling of the orbitals or slight distortion can give a site a gradient or an asymmetry that the structure's symmetry forbids. Where it makes a site's atoms differ, the largest is given. An NQR line leaves out the hyperfine field of that order, which would split it.", "The remaining notes are on the crystal's structure and ground state.", "r²SCAN can give a metal moments that are too large, or that the real one lacks, and can choose the wrong order."], "caution": "Some of these results are doubtful; see the notes after them.", "values": {"sites": {"Ba": {"Vzz_1e21_V_per_m2": -3.81, "asymmetry": 0.64, "isotope": "137Ba", "quadrupole_coupling_size_MHz": 21.7, "highest_NQR_line_MHz": 11.6}, "Ir": {"Vzz_1e21_V_per_m2": -0.23, "asymmetry": 0.0, "Vzz_axis": "along c", "isotope": "191Ir", "quadrupole_coupling_size_MHz": 4.61, "highest_NQR_line_MHz": 2.31}, "F": {"Vzz_1e21_V_per_m2": -0.02}}}, "structure": {"cell": {"a": 7.677, "c": 21.528}, "sites": [["Ba", "18f", -0.0001, 0.3552, 0.2511], ["Ir", "3a", 0, 0, 0], ["F", "3b", 0, 0, 0.5]], "relaxed_in": "r²SCAN", "starting_structure": "a calculated one from the Alexandria database"}, "ground_state": {"method": "r²SCAN", "program": "dft", "energy_above_hull_meV_per_atom": 105, "magnetic_order": "ferromagnetic", "kind_of_order_is_decided_in_this_method": false}, "notes_on_the_results": {"notes": ["The gradient at Ir is less sure than the known error says.", "At Ba and F, a coarser mesh of k-points may change the gradient by up to a quarter, or by 0.04 × 10²¹ V/m² where it is small.", "At F the asymmetry comes out as 0.00. Only Vzz is given as a value, and it shows only that the gradient is near zero, since in a metal so small a one may be mostly the k-mesh's noise.", "The remaining notes are on the crystal's structure and ground state.", "The magnetic order is undecided, since no order with opposed spins was tried."]}, "run_times": {"this_property": ["r²SCAN single point with electric field gradients (8 atoms, 11×11×11 k-mesh, spin-polarised): 7.3 min on 16 vCPUs (Intel Xeon).", "r²SCAN single point with electric field gradients on a coarser k-mesh as a check (8 atoms, 648 k-points, spin-polarised): 74 s on 16 vCPUs (Intel Xeon).", "Together these used 2.3 vCPU-hours."]}}